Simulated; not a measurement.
{"formula": "Pb5S2I6", "space_group": "C2/m", "property": "the band gap in LAK, TASK, mTASK or HLE17, semilocal stand-ins for a hybrid", "method": {"name": "a meta-GGA made for gaps, starting from the crystal as relaxed in r²SCAN+rVV10", "program": "VASP 6.6.1", "settings": {"functional": "HLE17"}, "run_in": "HLE17", "in_general": "Each meta-GGA is self-consistent on the ground state's structure and magnetic order, without spin–orbit coupling. Against measured gaps, our mean signed errors for s–p semiconductors and for insulators over 4.5 eV were: TASK +0.1 and −0.5 eV, mTASK +0.4 and +0.5, LAK −0.2 and −2.4, HLE17 −0.3 and −1.7, and r²SCAN −0.6 and −2.5. All were low for oxides with empty d shells, and TASK averaged −0.7 in oxides and fluorides. VASP gives the levels, and our own scripts find the band edges. Any check in GPAW calls Libxc through a wrapper of our own for LAK and HLE17, and makes some of its PAW files afresh.", "caveats": ["HLE17's authors scaled its exchange and correlation empirically, partly to match semiconductors' measured band gaps, and this crystal may have been among those used."]}, "values": {"band_gap_in_HLE17_in_eV": 2.44, "excess_of_the_least_direct_gap_over_the_band_gap_in_HLE17_in_eV": 0}, "structure": {"cell": {"a": 14.4, "b": 4.451, "c": 14.642, "beta": 98.04}, "sites": [["Pb", "2a", 0, 0, 0], ["Pb", "4i", 0.127, 0, 0.4637], ["Pb", "4i", 0.216, 0, 0.7606], ["S", "4i", 0.281, 0, 0.5951], ["I", "4i", 0.1193, 0, 0.2036], ["I", "4i", 0.3633, 0, 0.0645], ["I", "4i", 0.4268, 0, 0.3557]], "relaxed_in": "r²SCAN+rVV10", "starting_structure": "a measured one from the Crystallography Open Database"}, "notes_on_the_results": {"notes": ["Band gap in HLE17, by VASP, on the structure that r²SCAN+rVV10 gave: 2.44 eV, direct, at the zone-boundary point k = (1, 0, 0). Here k is in the reciprocal axes of the conventional cell.", "Band gap in r²SCAN+rVV10 itself, by our DFT code in the ground state: 2.09 eV, direct, at the zone-boundary point k = (1, 0, 0)."]}, "run_times": {"this_calculation": ["VASP, HLE17 ground state and band-edge search (13 atoms, 24 k-points): 9.8 min on 16 vCPUs (AMD EPYC)."]}}